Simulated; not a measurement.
{"material": "amorphous SiO₂/largely crystalline HfO₂ with an oxide layer of C", "family": "dipole layers between amorphous silica and largely crystalline hafnia", "design": {"dopant": "C", "codopant": null, "share": 50}, "added_cations_1e14_per_cm2": {"C": 7.26}, "method": "Learned potentials made this structure. NEP89 quenched the two films, and PET-MAD relaxed them, and then, with every mass set to 25 u, melted the middle of the stack at 5000 K, held it at 3200 K for 4.5 ps, cooled it to 1400 K in 9 ps and then to 100 K, and relaxed it. r²SCAN at 500 eV (PAW, Γ point, dipole correction) then relaxed it for up to 12 steps, towards 0.12 eV/Å. Atoms tagged 0 stayed where the potentials put them, and those tagged 2 moved as one body. The undoped stacks' and crystalline oxides' values were calculated beforehand in the DFT code, with the same PAW files. A threshold shift is the vacuum step of a blank, which is the same stack with a layer of HfO₂, less this stack's. In trials with C alone, no chain of bonds joined the silica to the hafnia in 12 of 16 cells. The shift of such a cell is that of two separate faces with the oxide between them, and not of a bonded gate stack. About half of the carbon was free CO₂.", "check_against_measurements": "This method missed its check: for six elements, differences between mean shifts were 0.32 V off, where 0.25 was allowed and predicting no change gives 0.44. That supports a large change's direction, and not its size. The other quantities are unchecked. No measured shift was compared for C.", "limits": "There is no silicon channel, gate metal or fixed charge, and the layer was put at the interface by hand. The potentials have no explicit long-range electrostatics. PET-MAD's energies favour large dipoles more than r²SCAN's do, so it probably exaggerates differences between layers. The slab's free faces can set its gap. The melt's height is fixed by an assumed volume for each oxide, which the added thickness mostly repeats.", "note": "This is one small glass. Its step scatters from glass to glass by 0.6 to 1.2 V, depending on the layer, so only the mean of many is a prediction. A state's shares are as the DFT code divides it among the atoms, and another division would give other shares.", "zero_of_the_shifts": "The blank only adds HfO₂ to HfO₂, which should shift nothing, yet its vacuum step lies 0.26 ± 0.05 V from that of the stack with no layer, for an unknown cause. So the zero of these shifts is unsure by about that much, and those from the blank were mostly more negative than the measured ones.", "r2SCAN": {"vacuum_step_hafnia_less_silica_eV": -3.974, "slab_gap_eV": 0.67, "highest_filled_state_shares": {"O": 0.94, "Si": 0.05, "Hf": 0.0, "C": 0.01}, "lowest_empty_state_shares": {"O": 0.39, "Si": 0.0, "Hf": 0.61, "C": 0.0}, "threshold_shift_V": 2.605, "largest_force_left_eV_per_angstrom": 1.333, "dopants": {"C": {"effective_coordination_number": 2.37, "oxygen_bond_angstrom": 1.213, "share_of_its_oxygens_on_Si": 0.05, "share_of_its_oxygens_on_Hf": 0.47}}, "Si_O_Si_bridges": 47, "oxygens_on_one_Si": 2, "O_O_bonds": 0}, "structure_from_the_learned_potentials": {"cell_angstrom": [10.5, 10.5, 30.0], "elements": "O O Si O O O O Si Si O O Si O O O Si O O Si Si Si O O Si O O O Si O O Si Si O O O O O Si Si O O O Si Si O O Si O O Si O O O O O O O O O Si O Si Si O O O O Si Si O O Si Hf O O O Hf Hf O O O Hf O Hf O Hf Hf O O Hf Hf O O O O Hf O O O O Hf Hf O Hf Hf O O O O O O O O O Hf Hf Hf Hf O O O O O Hf O O Hf O O O O Hf O O O Hf Hf O O O Hf O O O C O C O O O O O O O O C C C O O O C O O O C C O", "tags": "100010111010110001101101111100110011101101010001000101011110010100001000112212121111212222222122211212122112112211121222122111111112122211221221111111111111111111111111", "positions_angstrom": [[9.933, 2.251, 10.798], [0.514, 7.755, 7.877], [7.578, 5.099, 5.915], [5.448, 2.96, 7.269], [0.018, 9.999, 10.544], [6.96, 9.418, 5.698], [9.882, 7.578, 11.865], [9.531, 3.008, 12.209], [2.595, 0.572, 9.27], [1.35, 4.02, 5.331], [1.349, 9.306, 12.635], [0.034, 3.964, 6.315], [1.256, 1.448, 9.247], [4.113, 9.242, 12.518], [3.249, 5.728, 5.561], [6.077, 6.374, 8.169], [7.47, 6.648, 5.341], [9.967, 6.137, 9.708], [10.321, 0.99, 9.872], [3.808, 7.034, 6.325], [5.384, 3.276, 10.952], [8.157, 2.029, 12.562], [5.039, 7.69, 5.496], [7.994, 0.437, 12.196], [1.301, 5.847, 11.621], [7.944, 0.274, 10.544], [6.124, 1.981, 10.277], [5.55, 6.159, 11.17], [6.71, 7.757, 7.602], [0.316, 5.029, 7.507], [6.551, 0.489, 9.698], [2.703, 9.354, 11.714], [4.504, 6.445, 7.699], [2.979, 3.756, 7.402], [0.027, 2.931, 13.425], [2.882, 0.178, 10.807], [9.385, 4.686, 11.843], [4.164, 3.02, 8.226], [10.194, 6.022, 11.323], [9.226, 10.018, 12.751], [4.05, 3.232, 5.078], [2.056, 6.067, 9.164], [5.555, 2.891, 5.663], [10.354, 9.163, 11.95], [9.461, 0.794, 8.509], [3.743, 1.508, 8.635], [9.966, 0.881, 6.98], [5.616, 9.775, 10.326], [0.534, 10.145, 6.667], [2.902, 4.169, 5.811], [2.411, 9.718, 8.406], [6.199, 6.386, 9.726], [6.595, 4.036, 5.151], [4.65, 2.722, 12.315], [0.008, 2.388, 6.703], [6.629, 10.148, 12.701], [5.978, 7.541, 11.951], [3.936, 5.99, 11.184], [2.526, 8.08, 10.73], [0.559, 6.25, 8.518], [9.084, 4.483, 5.75], [5.61, 9.161, 11.871], [1.488, 8.949, 7.321], [4.464, 3.749, 9.668], [8.576, 0.774, 6.17], [6.12, 1.372, 5.488], [6.996, 5.216, 7.45], [7.029, 0.372, 6.424], [2.48, 6.467, 10.684], [2.605, 8.134, 6.435], [6.599, 0.377, 8.048], [6.583, 7.89, 5.978], [5.28, 3.678, 16.506], [5.207, 3.72, 18.798], [6.513, 5.579, 24.914], [1.594, 0.331, 23.108], [6.86, 2.13, 18.962], [2.705, 9.078, 23.39], [8.842, 8.238, 15.709], [9.37, 3.829, 22.909], [8.111, 5.583, 21.328], [1.694, 5.752, 19.596], [1.606, 5.224, 14.585], [1.732, 1.941, 19.497], [4.07, 2.081, 24.878], [1.933, 9.081, 19.455], [0.118, 0.327, 24.495], [4.124, 0.332, 22.914], [9.319, 2.08, 24.869], [2.708, 2.08, 23.398], [7.955, 5.578, 23.386], [9.318, 5.583, 24.865], [6.514, 9.074, 24.914], [6.597, 2.331, 17.063], [1.262, 2.079, 24.922], [5.369, 0.325, 24.499], [4.121, 3.828, 22.914], [2.955, 9.079, 21.195], [0.044, 2.393, 20.406], [6.84, 3.826, 23.107], [4.328, 3.793, 20.643], [5.368, 7.326, 24.492], [0.565, 7.649, 19.781], [5.368, 3.827, 24.5], [7.956, 2.078, 23.391], [5.441, 5.588, 20.52], [5.561, 9.06, 21.01], [1.591, 3.829, 23.108], [3.089, 7.3, 19.219], [8.138, 2.089, 21.305], [9.368, 7.327, 22.902], [6.841, 0.327, 23.104], [5.476, 2.009, 20.611], [5.74, 10.174, 19.127], [9.171, 3.843, 20.838], [0.116, 3.828, 24.497], [4.336, 7.218, 20.832], [2.705, 5.58, 23.392], [1.26, 5.581, 24.916], [9.372, 0.332, 22.907], [8.248, 0.739, 19.058], [4.119, 7.326, 22.908], [6.513, 2.075, 24.918], [4.329, 0.406, 20.821], [0.583, 0.034, 19.73], [2.953, 1.937, 21.229], [9.288, 0.462, 20.656], [7.868, 3.879, 19.246], [1.763, 2.758, 17.588], [2.963, 5.713, 21.271], [3.085, 0.339, 19.188], [0.116, 7.328, 24.489], [8.581, 9.078, 21.123], [1.587, 7.329, 23.097], [4.071, 9.076, 24.864], [7.955, 9.077, 23.384], [6.76, 5.559, 18.848], [9.192, 1.216, 15.544], [6.839, 7.328, 23.097], [1.262, 9.075, 24.914], [9.244, 7.188, 20.647], [9.32, 9.079, 24.859], [4.069, 5.581, 24.869], [0.037, 5.325, 20.553], [0.466, 5.21, 14.795], [3.486, 2.062, 14.05], [7.685, 8.25, 15.664], [4.145, 1.593, 16.568], [1.825, 8.794, 17.205], [5.782, 7.9, 19.161], [3.214, 10.364, 15.359], [3.05, 7.518, 15.706], [2.56, 3.849, 19.72], [6.524, 8.261, 15.637], [5.19, 3.458, 14.43], [5.783, 9.05, 19.683], [9.36, 2.025, 16.346], [3.67, 0.817, 15.822], [9.84, 5.277, 15.069], [6.102, 4.647, 11.515], [8.265, 6.809, 19.001], [2.166, 3.962, 17.323], [9.537, 2.805, 17.193], [3.26, 4.183, 16.744], [6.241, 5.337, 16.988], [4.411, 2.746, 13.642], [2.447, 8.158, 16.428], [1.444, 4.982, 17.707]]}, "structure_after_r2SCAN": {"cell_angstrom": [10.5, 10.5, 30.0], "elements": "O O Si O O O O Si Si O O Si O O O Si O O Si Si Si O O Si O O O Si O O Si Si O O O O O Si Si O O O Si Si O O Si O O Si O O O O O O O O O Si O Si Si O O O O Si Si O O Si Hf O O O Hf Hf O O O Hf O Hf O Hf Hf O O Hf Hf O O O O Hf O O O O Hf Hf O Hf Hf O O O O O O O O O Hf Hf Hf Hf O O O O O Hf O O Hf O O O O Hf O O O Hf Hf O O O Hf O O O C O C O O O O O O O O C C C O O O C O O O C C O", "tags": "100010111010110001101101111100110011101101010001000101011110010100001000112212121111212222222122211212122112112211121222122111111112122211221221111111111111111111111111", "positions_angstrom": [[9.951, 2.158, 10.903], [0.514, 7.755, 7.877], [7.578, 5.099, 5.915], [5.448, 2.96, 7.269], [-0.0, 9.937, 10.499], [6.96, 9.418, 5.698], [9.884, 7.515, 11.874], [9.501, 2.954, 12.298], [2.586, 0.57, 9.267], [1.35, 4.02, 5.331], [1.318, 9.273, 12.605], [0.034, 3.964, 6.315], [1.248, 1.445, 9.278], [4.092, 9.192, 12.482], [3.249, 5.728, 5.561], [6.077, 6.374, 8.169], [7.47, 6.648, 5.341], [9.982, 6.11, 9.717], [10.312, 0.961, 9.889], [3.808, 7.034, 6.325], [5.39, 3.267, 10.822], [8.078, 1.98, 12.544], [5.039, 7.69, 5.496], [7.966, 0.392, 12.181], [1.313, 5.794, 11.612], [7.927, 0.229, 10.532], [6.171, 1.995, 10.209], [5.532, 6.124, 11.164], [6.71, 7.757, 7.602], [0.316, 5.029, 7.507], [6.555, 0.462, 9.675], [2.674, 9.32, 11.69], [4.504, 6.445, 7.699], [2.979, 3.756, 7.402], [-0.159, 2.91, 13.594], [2.866, 0.154, 10.803], [9.38, 4.634, 11.842], [4.164, 3.02, 8.226], [10.2, 5.957, 11.328], [9.186, 9.941, 12.7], [4.05, 3.232, 5.078], [2.059, 6.049, 9.149], [5.555, 2.891, 5.663], [10.33, 9.105, 11.904], [9.461, 0.794, 8.509], [3.743, 1.508, 8.635], [9.966, 0.881, 6.98], [5.589, 9.773, 10.307], [0.534, 10.145, 6.667], [2.902, 4.169, 5.811], [2.411, 9.718, 8.406], [6.21, 6.301, 9.731], [6.595, 4.036, 5.151], [4.354, 2.552, 11.941], [0.008, 2.388, 6.703], [6.583, 10.126, 12.681], [5.972, 7.514, 11.925], [3.924, 5.972, 11.182], [2.499, 8.048, 10.71], [0.559, 6.25, 8.518], [9.084, 4.483, 5.75], [5.587, 9.13, 11.838], [1.488, 8.949, 7.321], [4.488, 3.816, 9.6], [8.576, 0.774, 6.17], [6.12, 1.372, 5.488], [6.996, 5.216, 7.45], [7.029, 0.372, 6.424], [2.467, 6.437, 10.666], [2.605, 8.134, 6.435], [6.599, 0.377, 8.048], [6.583, 7.89, 5.978], [5.217, 3.299, 16.035], [5.09, 3.206, 18.137], [6.539, 5.248, 24.192], [1.62, -0.0, 22.386], [6.862, 1.731, 18.319], [2.731, 8.747, 22.667], [9.527, 8.458, 16.103], [9.397, 3.498, 22.187], [8.118, 5.268, 20.598], [1.695, 5.447, 18.884], [0.482, 5.75, 14.528], [1.742, 1.612, 18.718], [4.097, 1.75, 24.156], [1.973, 8.758, 18.649], [0.144, -0.004, 23.773], [4.15, 0.0, 22.192], [9.345, 1.749, 24.147], [2.734, 1.749, 22.676], [7.981, 5.247, 22.664], [9.344, 5.252, 24.143], [6.54, 8.743, 24.192], [6.637, 2.009, 16.453], [1.288, 1.748, 24.2], [5.396, -0.006, 23.776], [4.147, 3.497, 22.192], [2.985, 8.743, 20.45], [0.053, 2.062, 19.657], [6.866, 3.495, 22.385], [4.293, 3.441, 19.946], [5.394, 6.995, 23.77], [0.622, 7.346, 19.11], [5.395, 3.496, 23.777], [7.983, 1.747, 22.669], [5.425, 5.231, 19.782], [5.586, 8.742, 20.347], [1.617, 3.498, 22.386], [3.124, 6.959, 18.504], [8.175, 1.748, 20.594], [9.394, 6.996, 22.18], [6.867, -0.004, 22.382], [5.495, 1.67, 20.034], [5.79, 9.878, 18.479], [9.195, 3.509, 20.099], [0.142, 3.497, 23.775], [4.35, 6.895, 20.097], [2.731, 5.249, 22.67], [1.287, 5.25, 24.194], [9.399, 0.001, 22.185], [8.308, 0.387, 18.344], [4.145, 6.995, 22.186], [6.54, 1.744, 24.196], [4.324, 0.081, 20.106], [0.629, -0.3, 18.998], [2.943, 1.61, 20.512], [9.349, 0.133, 19.916], [7.833, 3.528, 18.59], [1.711, 2.481, 16.888], [2.979, 5.394, 20.567], [3.113, 0.021, 18.47], [0.142, 6.997, 23.767], [8.61, 8.755, 20.429], [1.614, 6.998, 22.375], [4.097, 8.745, 24.142], [7.981, 8.746, 22.662], [6.842, 5.287, 18.22], [9.166, 0.847, 15.14], [6.865, 6.997, 22.374], [1.289, 8.744, 24.192], [9.305, 6.875, 19.932], [9.346, 8.748, 24.137], [4.095, 5.25, 24.147], [0.048, 5.015, 19.874], [-0.613, 5.489, 14.778], [3.524, 1.486, 13.595], [8.375, 8.575, 15.965], [4.101, 1.472, 15.848], [1.856, 8.354, 16.48], [5.839, 7.594, 18.494], [2.871, 10.327, 14.957], [2.968, 7.41, 14.67], [2.524, 3.53, 19.037], [7.227, 8.672, 15.851], [5.071, 3.091, 13.97], [5.844, 8.742, 19.029], [9.379, 1.86, 15.66], [3.486, 0.845, 14.972], [8.774, 5.31, 15.084], [6.027, 4.576, 11.558], [8.347, 6.539, 18.288], [2.075, 3.698, 16.62], [9.528, 2.753, 16.399], [3.149, 3.975, 16.043], [6.113, 5.039, 16.483], [4.352, 2.402, 13.211], [2.424, 7.907, 15.538], [1.325, 4.677, 17.059]]}, "run_times": ["melt and quench of 2 cells with the learned potential PET-MAD, 64 runs (168 atoms): 2,936 to 5,599 s each on 4 vCPUs (AMD EPYC).", "r²SCAN relaxation, 125 runs (168 atoms): 223 to 1,000 s each on 16 vCPUs (AMD EPYC, Intel Xeon).", "HSE06 single point, 3 runs (168 atoms): 396 to 629 s each on 16 vCPUs (AMD EPYC).", "r²SCAN relaxation (168 atoms): 431 s on 16 vCPUs (AMD EPYC)."]}